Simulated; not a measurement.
{"series": "ZrO2 with n La on cation sites and n Cl on anion sites, in a cell of 32 formula units, stress-free", "what_changes": "the number n", "about": "These values are gathered from the members' own records, and the series may have further members that aren't given here. A pair of members is compared in the methods that have both. The methods disagree on it if two put it in opposite orders, each by more than any stated margin, and it's otherwise too close to tell if one is within that margin. Signs are counted likewise. A percentage is null where the mean size is within the margin. Agreement between methods doesn't show that they're right.", "quantities": [{"quantity": "the monoclinic (P2₁/c) phase's energy over the polar phase's, in meV per formula unit", "methods_and_checks": ["DFT, from structures that the learned potential PET-MAD proposed. Each semilocal functional has its own relaxations, and any other method is a single point on those of r²SCAN+rVV10. The nearest checks against measurements follow, for r²SCAN+rVV10. The tetragonal phase's energy over the monoclinic's at 0 K, against the heats of that change in hot HfO2 and ZrO2: 28% too high on 2 values (mark 30%); the change is 98% off. This missed our marks. Whether the dopants with which one lab found a high remanent polarisation (Y, La, Sr, Ba, Nd, Sm and Er) favour polar over monoclinic HfO2, at 6.25%, more than those with a low one (Al, Ga, In, Mg, Co and Ni): 42 of 42 pairs go the right way. This met our marks. The order within either group wasn't tested. Which way HfO2's phases move with more Y, Sr, Ba, Mg or Ce, against experiment: 5 of 6 go the right way. This met our marks. The wrong one is Mg's."], "members": [{"member": "n = 0 (Zr32O64)", "r²SCAN+rVV10": -34.2, "r²SCAN": -50.4, "PBEsol": -52.7, "LDA": -39.5, "HSE06": -62.7, "RPA@r²SCAN": -39.3}, {"member": "n = 1 (Zr31LaO63Cl)", "r²SCAN+rVV10": -32.1, "r²SCAN": -45.5, "PBEsol": -47.9, "LDA": -36.3, "HSE06": -56.0}, {"member": "n = 2 (Zr30La2O62Cl2)", "r²SCAN+rVV10": -33.0, "r²SCAN": -44.0, "PBEsol": -46.7, "LDA": -36.7, "HSE06": -53.7}], "agreement": {"margin": 2.0, "all methods": {"on_each_member's_sign": {"agree": 3, "disagree": 0}, "on_each_pair's_order": {"agree": 1, "disagree": 0, "too_close_to_tell": 2}}, "r²SCAN against r²SCAN+rVV10": {"on_each_member's_sign": {"agree": 3, "disagree": 0}, "on_each_pair's_order": {"agree": 1, "disagree": 0, "too_close_to_tell": 2}, "mean_difference": -13.5, "mean_absolute_difference_as_percent_of_the_mean_size": 40.9, "mean_absolute_difference_in_changes_between_members_as_percent_of_their_mean_size": null}, "PBEsol against r²SCAN+rVV10": {"on_each_member's_sign": {"agree": 3, "disagree": 0}, "on_each_pair's_order": {"agree": 1, "disagree": 0, "too_close_to_tell": 2}, "mean_difference": -16.0, "mean_absolute_difference_as_percent_of_the_mean_size": 48.3, "mean_absolute_difference_in_changes_between_members_as_percent_of_their_mean_size": null}, "LDA against r²SCAN+rVV10": {"on_each_member's_sign": {"agree": 3, "disagree": 0}, "on_each_pair's_order": {"agree": 1, "disagree": 0, "too_close_to_tell": 2}, "mean_difference": -4.4, "mean_absolute_difference_as_percent_of_the_mean_size": 13.3, "mean_absolute_difference_in_changes_between_members_as_percent_of_their_mean_size": null}, "HSE06 against r²SCAN+rVV10": {"on_each_member's_sign": {"agree": 3, "disagree": 0}, "on_each_pair's_order": {"agree": 1, "disagree": 0, "too_close_to_tell": 2}, "mean_difference": -24.4, "mean_absolute_difference_as_percent_of_the_mean_size": 73.6, "mean_absolute_difference_in_changes_between_members_as_percent_of_their_mean_size": null}}}, {"quantity": "the tetragonal (P4₂/nmc) phase's energy over the polar phase's, in meV per formula unit", "methods_and_checks": ["DFT, from structures that the learned potential PET-MAD proposed. Each semilocal functional has its own relaxations, and any other method is a single point on those of r²SCAN+rVV10. The nearest checks against measurements follow, for r²SCAN+rVV10. The tetragonal phase's energy over the monoclinic's at 0 K, against the heats of that change in hot HfO2 and ZrO2: 28% too high on 2 values (mark 30%); the change is 98% off. This missed our marks. Whether the dopants with which one lab found a high remanent polarisation (Y, La, Sr, Ba, Nd, Sm and Er) favour polar over monoclinic HfO2, at 6.25%, more than those with a low one (Al, Ga, In, Mg, Co and Ni): 42 of 42 pairs go the right way. This met our marks. The order within either group wasn't tested. Which way HfO2's phases move with more Y, Sr, Ba, Mg or Ce, against experiment: 5 of 6 go the right way. This met our marks. The wrong one is Mg's."], "members": [{"member": "n = 0 (Zr32O64)", "r²SCAN+rVV10": 26.8, "r²SCAN": 30.4, "PBEsol": 26.0, "LDA": 10.1, "HSE06": 31.7, "RPA@r²SCAN": 24.3}, {"member": "n = 1 (Zr31LaO63Cl)", "note": "Its own record lists a doubt. Of the Hf and Zr that could have eight bonds in the tetragonal cell, fewer keep them in r²SCAN (42%) than in r²SCAN+rVV10 (77%). So that cell has distorted there, and part of the difference between the functionals is one of structure.", "r²SCAN+rVV10": 40.2, "PBEsol": 36.7, "LDA": 28.8, "HSE06": 37.3}, {"member": "n = 2 (Zr30La2O62Cl2)", "note": "Its own record lists a doubt. The cell that is listed as tetragonal is so only on average. It has distorted with the cell's own period, and only 37% of the Hf and Zr that could have eight bonds keep them. An undistorted tetragonal phase would lie higher.", "r²SCAN+rVV10": 18.3, "r²SCAN": 16.0, "PBEsol": 12.8, "LDA": 8.3, "HSE06": 12.2}]}, {"quantity": "the polar phase's gap, in eV", "methods_and_checks": ["DFT, from structures that the learned potential PET-MAD proposed. Each semilocal functional has its own relaxations, and any other method is a single point on those of r²SCAN+rVV10. The gap counts a defect's level. The nearest checks against measurements follow. The HSE06 gap, against a film of Hf0.5Zr0.5O2: 6% too high on 1 value (mark 10%). This met our marks."], "members": [{"member": "n = 0 (Zr32O64)", "r²SCAN+rVV10": 4.4, "r²SCAN": 4.4, "PBEsol": 3.87, "LDA": 3.9, "HSE06": 5.52, "G₀W₀@r²SCAN": 5.76}, {"member": "n = 1 (Zr31LaO63Cl)", "r²SCAN+rVV10": 4.22, "r²SCAN": 4.22, "PBEsol": 3.7, "LDA": 3.71, "HSE06": 5.32}, {"member": "n = 2 (Zr30La2O62Cl2)", "r²SCAN+rVV10": 4.2, "r²SCAN": 4.21, "PBEsol": 3.68, "LDA": 3.69, "HSE06": 5.3}], "agreement": {"margin": 0.03, "all methods": {"on_each_member's_sign": {"agree": 3, "disagree": 0}, "on_each_pair's_order": {"agree": 2, "disagree": 0, "too_close_to_tell": 1}}, "r²SCAN against r²SCAN+rVV10": {"on_each_member's_sign": {"agree": 3, "disagree": 0}, "on_each_pair's_order": {"agree": 2, "disagree": 0, "too_close_to_tell": 1}, "mean_difference": 0.00333, "mean_absolute_difference_as_percent_of_the_mean_size": 0.1, "mean_absolute_difference_in_changes_between_members_as_percent_of_their_mean_size": 5.0}, "PBEsol against r²SCAN+rVV10": {"on_each_member's_sign": {"agree": 3, "disagree": 0}, "on_each_pair's_order": {"agree": 2, "disagree": 0, "too_close_to_tell": 1}, "mean_difference": -0.523, "mean_absolute_difference_as_percent_of_the_mean_size": 12.2, "mean_absolute_difference_in_changes_between_members_as_percent_of_their_mean_size": 5.0}, "LDA against r²SCAN+rVV10": {"on_each_member's_sign": {"agree": 3, "disagree": 0}, "on_each_pair's_order": {"agree": 2, "disagree": 0, "too_close_to_tell": 1}, "mean_difference": -0.507, "mean_absolute_difference_as_percent_of_the_mean_size": 11.9, "mean_absolute_difference_in_changes_between_members_as_percent_of_their_mean_size": 5.0}, "HSE06 against r²SCAN+rVV10": {"on_each_member's_sign": {"agree": 3, "disagree": 0}, "on_each_pair's_order": {"agree": 2, "disagree": 0, "too_close_to_tell": 1}, "mean_difference": 1.11, "mean_absolute_difference_as_percent_of_the_mean_size": 25.9, "mean_absolute_difference_in_changes_between_members_as_percent_of_their_mean_size": 10.0}}}, {"quantity": "the barrier to uniform reversal by the tetragonal structure, in meV per formula unit", "methods_and_checks": ["DFT, from structures that the learned potential PET-MAD proposed. Each semilocal functional has its own relaxations, and any other method is a single point on those of r²SCAN+rVV10. A barrier is its top over the starting state, so it leaves out the larger climb from any lower structure on the way. Barriers have no measured values. The nearest checks against measurements follow, for r²SCAN+rVV10. The steepest slope of a uniform reversal's energy against its polarisation, on the route where it's least, against the coercive fields along c of (111) HfO2 films with Ce, Y or Zr: 7.7 times as large on 5 values (mark 50%). This missed our marks. Films switch by nuclei and moving walls."], "members": [{"member": "n = 0 (Zr32O64)", "r²SCAN+rVV10": 42.2, "r²SCAN": 40.8, "PBEsol": 41.5, "LDA": 39.0, "HSE06": 41.1, "RPA@r²SCAN": 45.6}, {"member": "n = 1 (Zr31LaO63Cl)", "r²SCAN+rVV10": 55.9, "r²SCAN": 53.1, "PBEsol": 52.3, "LDA": 50.7, "HSE06": 52.5}, {"member": "n = 2 (Zr30La2O62Cl2)", "r²SCAN+rVV10": 73.8, "r²SCAN": 67.9, "PBEsol": 66.7, "LDA": 66.3, "HSE06": 67.3}], "agreement": {"margin": 2.0, "all methods": {"on_each_member's_sign": {"agree": 3, "disagree": 0}, "on_each_pair's_order": {"agree": 3, "disagree": 0}}, "r²SCAN against r²SCAN+rVV10": {"on_each_member's_sign": {"agree": 3, "disagree": 0}, "on_each_pair's_order": {"agree": 3, "disagree": 0}, "mean_difference": -3.37, "mean_absolute_difference_as_percent_of_the_mean_size": 5.9, "mean_absolute_difference_in_changes_between_members_as_percent_of_their_mean_size": 14.2}, "PBEsol against r²SCAN+rVV10": {"on_each_member's_sign": {"agree": 3, "disagree": 0}, "on_each_pair's_order": {"agree": 3, "disagree": 0}, "mean_difference": -3.8, "mean_absolute_difference_as_percent_of_the_mean_size": 6.6, "mean_absolute_difference_in_changes_between_members_as_percent_of_their_mean_size": 20.3}, "LDA against r²SCAN+rVV10": {"on_each_member's_sign": {"agree": 3, "disagree": 0}, "on_each_pair's_order": {"agree": 3, "disagree": 0}, "mean_difference": -5.3, "mean_absolute_difference_as_percent_of_the_mean_size": 9.2, "mean_absolute_difference_in_changes_between_members_as_percent_of_their_mean_size": 13.6}, "HSE06 against r²SCAN+rVV10": {"on_each_member's_sign": {"agree": 3, "disagree": 0}, "on_each_pair's_order": {"agree": 3, "disagree": 0}, "mean_difference": -3.67, "mean_absolute_difference_as_percent_of_the_mean_size": 6.4, "mean_absolute_difference_in_changes_between_members_as_percent_of_their_mean_size": 17.1}}}, {"quantity": "the barrier to uniform reversal across the cation planes, in meV per formula unit", "methods_and_checks": ["DFT, from structures that the learned potential PET-MAD proposed. Each semilocal functional has its own relaxations, and any other method is a single point on those of r²SCAN+rVV10. A barrier is its top over the starting state, so it leaves out the larger climb from any lower structure on the way. Barriers have no measured values. The nearest checks against measurements follow, for r²SCAN+rVV10. The steepest slope of a uniform reversal's energy against its polarisation, on the route where it's least, against the coercive fields along c of (111) HfO2 films with Ce, Y or Zr: 7.7 times as large on 5 values (mark 50%). This missed our marks. Films switch by nuclei and moving walls."], "members": [{"member": "n = 0 (Zr32O64)", "r²SCAN+rVV10": 129.1, "r²SCAN": 142.4, "PBEsol": 134.8, "LDA": 130.7, "HSE06": 163.8, "RPA@r²SCAN": 144.0}, {"member": "n = 1 (Zr31LaO63Cl)", "r²SCAN+rVV10": 127.5, "r²SCAN": 138.3, "PBEsol": 130.3, "LDA": 129.0, "HSE06": 156.9}, {"member": "n = 2 (Zr30La2O62Cl2)", "r²SCAN+rVV10": 106.9, "r²SCAN": 114.9, "PBEsol": 107.4, "LDA": 107.3, "HSE06": 130.2}], "agreement": {"margin": 2.0, "all methods": {"on_each_member's_sign": {"agree": 3, "disagree": 0}, "on_each_pair's_order": {"agree": 2, "disagree": 0, "too_close_to_tell": 1}}, "r²SCAN against r²SCAN+rVV10": {"on_each_member's_sign": {"agree": 3, "disagree": 0}, "on_each_pair's_order": {"agree": 2, "disagree": 0, "too_close_to_tell": 1}, "mean_difference": 10.7, "mean_absolute_difference_as_percent_of_the_mean_size": 8.8, "mean_absolute_difference_in_changes_between_members_as_percent_of_their_mean_size": 23.9}, "PBEsol against r²SCAN+rVV10": {"on_each_member's_sign": {"agree": 3, "disagree": 0}, "on_each_pair's_order": {"agree": 2, "disagree": 0, "too_close_to_tell": 1}, "mean_difference": 3.0, "mean_absolute_difference_as_percent_of_the_mean_size": 2.5, "mean_absolute_difference_in_changes_between_members_as_percent_of_their_mean_size": 23.4}, "LDA against r²SCAN+rVV10": {"on_each_member's_sign": {"agree": 3, "disagree": 0}, "on_each_pair's_order": {"agree": 2, "disagree": 0, "too_close_to_tell": 1}, "mean_difference": 1.17, "mean_absolute_difference_as_percent_of_the_mean_size": 1.0, "mean_absolute_difference_in_changes_between_members_as_percent_of_their_mean_size": 5.4}, "HSE06 against r²SCAN+rVV10": {"on_each_member's_sign": {"agree": 3, "disagree": 0}, "on_each_pair's_order": {"agree": 2, "disagree": 0, "too_close_to_tell": 1}, "mean_difference": 29.1, "mean_absolute_difference_as_percent_of_the_mean_size": 24.0, "mean_absolute_difference_in_changes_between_members_as_percent_of_their_mean_size": 51.4}}}, {"quantity": "the barrier on the lowest free path found, in meV per formula unit", "methods_and_checks": ["DFT, from structures that the learned potential PET-MAD proposed. Each semilocal functional has its own relaxations, and any other method is a single point on those of r²SCAN+rVV10. A barrier is its top over the starting state, so it leaves out the larger climb from any lower structure on the way. On a free path the rows of atoms needn't reverse in step, so its barrier depends on the cell's size. The main method is r²SCAN+rVV10. The other methods have only the saddle that is highest in the main one. Barriers have no measured values. The nearest checks against measurements follow, for r²SCAN+rVV10. The steepest slope of a uniform reversal's energy against its polarisation, on the route where it's least, against the coercive fields along c of (111) HfO2 films with Ce, Y or Zr: 7.7 times as large on 5 values (mark 50%). This missed our marks. Films switch by nuclei and moving walls."], "members": [{"member": "n = 0 (Zr32O64)", "note": "Its rows are in step at its top.", "r²SCAN+rVV10": 42.2, "r²SCAN": 40.8, "PBEsol": 41.6, "LDA": 38.3, "HSE06": 40.9}, {"member": "n = 1 (Zr31LaO63Cl)", "note": "Its own record lists a doubt. The free path's top lies at 2.19 eV a cell in PET-MAD and 1.56 in r²SCAN+rVV10, where an atom has moved 0.54 Å from the path. So the search is a poor guide here, and it wasn't tested that this saddle still joins the two states.", "r²SCAN+rVV10": 49.0, "r²SCAN": 42.9, "PBEsol": 45.8, "LDA": 47.9, "HSE06": 41.2}, {"member": "n = 2 (Zr30La2O62Cl2)", "note": "Not every route had a reversed state to search towards. Its own record lists a doubt. r²SCAN+rVV10 found no saddle near the free path's top, which was only relaxed across PET-MAD's path, and wasn't relaxed in other functionals. The free path's top lies at 1.79 eV a cell in PET-MAD and 1.53 in r²SCAN+rVV10, where an atom has moved 0.94 Å from the path. So the search is a poor guide here, and it wasn't tested that this saddle still joins the two states.", "r²SCAN+rVV10": 47.5, "HSE06": 58.7}], "agreement": {"margin": 2.0, "all methods": {"on_each_member's_sign": {"agree": 3, "disagree": 0}, "on_each_pair's_order": {"agree": 1, "disagree": 0, "too_close_to_tell": 2}}, "HSE06 against r²SCAN+rVV10": {"on_each_member's_sign": {"agree": 3, "disagree": 0}, "on_each_pair's_order": {"agree": 1, "disagree": 0, "too_close_to_tell": 2}, "mean_difference": 0.7, "mean_absolute_difference_as_percent_of_the_mean_size": 14.6, "mean_absolute_difference_in_changes_between_members_as_percent_of_their_mean_size": 279.4}, "r²SCAN against r²SCAN+rVV10": {"on_each_member's_sign": {"agree": 2, "disagree": 0}, "on_each_pair's_order": {"agree": 1, "disagree": 0}, "mean_difference": -3.75, "mean_absolute_difference_as_percent_of_the_mean_size": 8.2, "mean_absolute_difference_in_changes_between_members_as_percent_of_their_mean_size": 69.1}, "PBEsol against r²SCAN+rVV10": {"on_each_member's_sign": {"agree": 2, "disagree": 0}, "on_each_pair's_order": {"agree": 1, "disagree": 0}, "mean_difference": -1.9, "mean_absolute_difference_as_percent_of_the_mean_size": 4.2, "mean_absolute_difference_in_changes_between_members_as_percent_of_their_mean_size": 38.2}, "LDA against r²SCAN+rVV10": {"on_each_member's_sign": {"agree": 2, "disagree": 0}, "on_each_pair's_order": {"agree": 1, "disagree": 0}, "mean_difference": -2.5, "mean_absolute_difference_as_percent_of_the_mean_size": 5.5, "mean_absolute_difference_in_changes_between_members_as_percent_of_their_mean_size": 41.2}}}, {"quantity": "the polarisation that reverses by the tetragonal structure, in μC/cm²", "methods_and_checks": ["DFT, from structures that the learned potential PET-MAD proposed. Each semilocal functional has its own relaxations, and any other method is a single point on those of r²SCAN+rVV10. The nearest checks against measurements follow, for r²SCAN+rVV10. The polarisation by the tetragonal route, against spontaneous ones inferred from Y-doped HfO2 films: 12% off on 3 values (mark 20%). This met our marks. That polarisation, against √3 times the remanent one of (111) HfO2 films with Ce, Y or Zr: 2.1 times as large on 5 values (mark 20%); the changes are 46% off; 2 of 2 go the right way. This missed our marks. A remanent value counts only the part of a film that is polar and switches."], "members": [{"member": "n = 0 (Zr32O64)", "r²SCAN+rVV10": 53.7, "r²SCAN": 51.7, "PBEsol": 54.5, "LDA": 56.4}, {"member": "n = 1 (Zr31LaO63Cl)", "r²SCAN+rVV10": 51.9, "r²SCAN": 49.7, "PBEsol": 52.5, "LDA": 54.5}, {"member": "n = 2 (Zr30La2O62Cl2)", "r²SCAN+rVV10": 51.0, "r²SCAN": 48.5, "PBEsol": 51.2, "LDA": 53.5}], "agreement": {"margin": 0.3, "all methods": {"on_each_member's_sign": {"agree": 3, "disagree": 0}, "on_each_pair's_order": {"agree": 3, "disagree": 0}}, "r²SCAN against r²SCAN+rVV10": {"on_each_member's_sign": {"agree": 3, "disagree": 0}, "on_each_pair's_order": {"agree": 3, "disagree": 0}, "mean_difference": -2.23, "mean_absolute_difference_as_percent_of_the_mean_size": 4.3, "mean_absolute_difference_in_changes_between_members_as_percent_of_their_mean_size": 18.5}, "PBEsol against r²SCAN+rVV10": {"on_each_member's_sign": {"agree": 3, "disagree": 0}, "on_each_pair's_order": {"agree": 3, "disagree": 0}, "mean_difference": 0.533, "mean_absolute_difference_as_percent_of_the_mean_size": 1.0, "mean_absolute_difference_in_changes_between_members_as_percent_of_their_mean_size": 22.2}, "LDA against r²SCAN+rVV10": {"on_each_member's_sign": {"agree": 3, "disagree": 0}, "on_each_pair's_order": {"agree": 3, "disagree": 0}, "mean_difference": 2.6, "mean_absolute_difference_as_percent_of_the_mean_size": 5.0, "mean_absolute_difference_in_changes_between_members_as_percent_of_their_mean_size": 7.4}}}, {"quantity": "the polarisation that reverses across the cation planes, in μC/cm²", "methods_and_checks": ["DFT, from structures that the learned potential PET-MAD proposed. Each semilocal functional has its own relaxations, and any other method is a single point on those of r²SCAN+rVV10. The nearest checks against measurements follow, for r²SCAN+rVV10. The polarisation by the tetragonal route, against spontaneous ones inferred from Y-doped HfO2 films: 12% off on 3 values (mark 20%). This met our marks. That polarisation, against √3 times the remanent one of (111) HfO2 films with Ce, Y or Zr: 2.1 times as large on 5 values (mark 20%); the changes are 46% off; 2 of 2 go the right way. This missed our marks. A remanent value counts only the part of a film that is polar and switches."], "members": [{"member": "n = 0 (Zr32O64)", "r²SCAN+rVV10": 66.5, "r²SCAN": 67.8, "PBEsol": 66.2, "LDA": 66.1}, {"member": "n = 1 (Zr31LaO63Cl)", "r²SCAN+rVV10": 63.9, "r²SCAN": 65.3, "PBEsol": 63.9, "LDA": 63.6}, {"member": "n = 2 (Zr30La2O62Cl2)", "r²SCAN+rVV10": 61.5, "r²SCAN": 63.3, "PBEsol": 61.8, "LDA": 61.4}], "agreement": {"margin": 0.3, "all methods": {"on_each_member's_sign": {"agree": 3, "disagree": 0}, "on_each_pair's_order": {"agree": 3, "disagree": 0}}, "r²SCAN against r²SCAN+rVV10": {"on_each_member's_sign": {"agree": 3, "disagree": 0}, "on_each_pair's_order": {"agree": 3, "disagree": 0}, "mean_difference": 1.5, "mean_absolute_difference_as_percent_of_the_mean_size": 2.3, "mean_absolute_difference_in_changes_between_members_as_percent_of_their_mean_size": 10.0}, "PBEsol against r²SCAN+rVV10": {"on_each_member's_sign": {"agree": 3, "disagree": 0}, "on_each_pair's_order": {"agree": 3, "disagree": 0}, "mean_difference": 0.0, "mean_absolute_difference_as_percent_of_the_mean_size": 0.3, "mean_absolute_difference_in_changes_between_members_as_percent_of_their_mean_size": 12.0}, "LDA against r²SCAN+rVV10": {"on_each_member's_sign": {"agree": 3, "disagree": 0}, "on_each_pair's_order": {"agree": 3, "disagree": 0}, "mean_difference": -0.267, "mean_absolute_difference_as_percent_of_the_mean_size": 0.4, "mean_absolute_difference_in_changes_between_members_as_percent_of_their_mean_size": 6.0}}}]}